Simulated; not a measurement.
{"title": "Diffusion of Pd through Nb₂N, by Nb vacancies", "series": ["Guests in Nb₂N, on the Nb site", "Pd in conducting nitrides, on a metal's site"], "method": "Plane-wave PAW DFT in our DFT code, in a neutral periodic cell of the ideal crystal, of fixed size, at 0 K, with no zero-point energy or spin–orbit coupling. The learned potential PET-OMat-S 1.0 proposed starting structures, and gives none of the values. r²SCAN relaxed them with quicker settings: a 2×2×2 k-mesh, a smearing of 0.2 eV, coarser grids, larger cores for a host's late metals, and plane waves that fade out around 390 eV. r²SCAN's energies are single points at those structures, on a 6×6×6 mesh (interpolated from a coarser one) with that cutoff at 510 eV and a search for lower electronic and magnetic states, and are extrapolated from a smearing of 0.1 eV to none. PBEsol, RPBE and optB86b-vdW gave single points on the coarse mesh, with spin only where r²SCAN has moments and with those structures stretched to each one's own lattice, and take r²SCAN's correction for the mesh.", "search": "The potential found 24 forms and tried 102 paths between them. r²SCAN then made 18 relaxations, screened the saddles that could matter by single points, and made 13 climbing-image elastic bands, from bent starts. No saddle's vibrations were calculated. The search allows one vacancy, within 5.5 Å of the guest, and at most one host atom on a wrong site, so it leaves out clusters of vacancies. This is diffusion through the perfect lattice, while in a real film grain boundaries are often much faster.", "definitions": "The migration barrier is the highest saddle of the lowest path found on which the guest can travel without end, over the defect's lowest form. The pair has to travel as a whole, so the vacancy must also get round the guest, or leave it and come back. A binding energy is positive where the two attract. The activation energies are the highest saddle over the lone guest on its site, with and without the cost of making the vacancy, and hold at low temperature while few guests are paired. But where a vacancy costs less than the binding energy, most guests on these sites are paired in equilibrium, so the one with equilibrium vacancies counts from the pair, and equals the migration barrier. Clusters aren't allowed for. A guest that prefers another sort of site has to pay that difference too. A removed host atom goes to a reservoir at either of two limits. Each is where the host meets that pure element (body-centred cubic Nb; N₂ gas) or, if that comes first, where the other element's vacancies cost nothing. Each method has its own limits, which are named as in r²SCAN. These are outer bounds, which ignore antisites, the host's other compounds and any that the guest would form. A relaxation volume is by how much the defect would swell the crystal at a fixed shape (which the bulk modulus also assumes), and directions are on the conventional cell's three axes.", "known_errors": "Against measurements, the main method's activation energies with equilibrium vacancies, taken at a pure element's chemical potential or midway between the two and not at these records' narrower limits, were 51% off on average (2.25 eV, and at worst 101% too high, for Mo in MoSi₂) for 10 cases in TiC, ZrC, NbC, NiAl, MoSi₂, TiSi₂, CoSi₂ and TiN, and 9 were too high. That misses our mark for the values. The other functionals erred alike. The cell's size and the search's limits explain a part. The rest, which wasn't tested, is probably that real samples are off stoichiometry, and diffuse by clusters of defects or along boundaries. So diffusion in a real film may be many decades faster. The barrier wasn't checked apart from the other terms. In tests, a final mesh 1.6 times as dense moved 9 barriers by 0.01 eV on average (0.4% of their size, and 0.03 eV at most), and 21 vacancies' formation energies by 0.03 eV on average (1.4% of their size, and 0.13 eV at most). Cells of twice the size moved 14 barriers by 0.09 eV on average (3.0% of their size, and 0.39 eV at most), and 12 vacancies' formation energies by 0.07 eV on average (2.3% of their size, and 0.29 eV at most). VASP in our DFT code's place moved 7 barriers by 0.01 eV on average (0.3% of their size, and 0.02 eV at most), and 4 vacancies' formation energies by 0.01 eV on average (0.3% of their size, and 0.02 eV at most). The search can miss a lower path or form. Of 53 routes that a test searched again, twice as hard and with other potentials, 4 ended with a saddle or a resting form over 0.1 eV lower, and 2 with one that much higher, by up to 23% of the barrier. Binding energies are less sure in proportion. The denser mesh moved 7 of them by 0.03 eV on average (9% of their size, and 0.06 eV at most), and the larger cells moved 10 by 0.04 eV (10%, and 0.14 eV at most).", "host": {"name": "Nb₂N", "structure": "ε-Fe₂N type, a hexagonal metal with half its octahedral holes filled", "space_group": "P-31m (162)", "r²SCAN lattice constants, Å": [5.304, 5.304, 4.977], "r²SCAN bulk modulus, GPa": 270, "supercell": "108 sites, at least 11.72 Å from their images", "formation energy, eV per atom": {"r²SCAN": -1.05, "PBEsol": -1.07, "RPBE": -0.81, "optB86b-vdW": -1.05}, "r²SCAN mean Bader charges, e": {"Nb": 0.89, "N": -1.78}, "r²SCAN chemical potentials, in eV from the pure elements'": {"Nb-rich": {"Nb": 0.0, "N": -3.15}, "N-rich": {"Nb": -1.58, "N": 0.0}}}, "values": {"migration barrier, eV": {"r²SCAN": 3.11, "PBEsol": 3.12, "RPBE": 2.98, "optB86b-vdW": 3.04}, "vacancy's formation energy, eV": {"against pure Nb": {"r²SCAN": 2.93, "PBEsol": 3.18, "RPBE": 2.66, "optB86b-vdW": 3.1}, "Nb-rich": {"r²SCAN": 2.93, "PBEsol": 3.18, "RPBE": 2.66, "optB86b-vdW": 3.1}, "N-rich": {"r²SCAN": 1.35, "PBEsol": 1.58, "RPBE": 1.44, "optB86b-vdW": 1.52}}, "activation energy with equilibrium vacancies, eV": {"Nb-rich": {"r²SCAN": 5.81, "PBEsol": 6.02, "RPBE": 5.39, "optB86b-vdW": 5.87}, "N-rich": {"r²SCAN": 4.24, "PBEsol": 4.41, "RPBE": 4.17, "optB86b-vdW": 4.29}}, "binding energy of the lowest pair, eV": {"r²SCAN": 0.23, "PBEsol": 0.29, "RPBE": 0.25, "optB86b-vdW": 0.27}, "activation energy at a fixed concentration of vacancies, eV": {"r²SCAN": 2.88, "PBEsol": 2.83, "RPBE": 2.73, "optB86b-vdW": 2.77}, "r²SCAN binding energy of a pair 5.3 Å apart, partly with the quicker settings, eV": -0.03, "the path's highest hop that moves the guest": {"in which": "the guest moves 2.49 Å", "its top over the lowest pair, eV": {"r²SCAN": 0.91, "PBEsol": 1.05, "RPBE": 0.87, "optB86b-vdW": 0.98}}, "directions": "That barrier is for travel within the (0 0 1) plane or any equivalent. A vacancy that goes further than 5.5 Å from the guest wasn't tried, and might open more directions at that barrier.", "migration barrier in all three dimensions (an upper bound), eV": {"r²SCAN": 3.24, "PBEsol": 3.22, "RPBE": 3.08, "optB86b-vdW": 3.13}, "agreement": "r²SCAN, PBEsol, RPBE and optB86b-vdW put the migration barrier from 2.98 to 3.12 eV, a spread of 5% of r²SCAN's value."}, "rates": {"about": "Each is log₁₀ of a rate in s⁻¹, as ν exp(−E/kT) with that functional's energy. ν is 4.3 THz, the frequency in a sine-shaped well of the limiting hop's r²SCAN height, length and mass. That leaves out the entropy and the number of equivalent hops, which can add two or more decades, and an error of 0.1 eV is 0.75 decades at 400 °C.", "one pair's passages over the highest saddle": {"100 °C": {"r²SCAN": -29.4, "PBEsol": -29.5, "RPBE": -27.6, "optB86b-vdW": -28.4}, "400 °C": {"r²SCAN": -10.7, "PBEsol": -10.7, "RPBE": -9.7, "optB86b-vdW": -10.1}, "800 °C": {"r²SCAN": -2.0, "PBEsol": -2.0, "RPBE": -1.4, "optB86b-vdW": -1.6}}}, "the lowest form, in r²SCAN": {"form": "The guest is on a site of Nb, 0.15 Å from its centre. Empty site: Nb (2.9 Å from the guest).", "guest's nearest atoms' distances, Å": {"N": [2.14, 2.36, 2.36]}, "guest's Bader charge, e": -0.33, "guest's Bader volume, Å³": 18.9, "guest's moment, μB": 0.0, "relaxation volume, Å³": -4.8, "atoms around the guest (x y z from it, Å)": "N -0.90 1.56 1.16; N -0.94 -1.60 -1.46; N 1.86 0.01 -1.46; Nb 0.90 1.48 2.35; Nb -1.74 -0.04 2.35; Nb -2.59 -1.54 -0.13; Nb 2.63 1.48 -0.13; Nb 0.00 3.02 -0.12; Nb -2.61 1.51 -0.12; Nb 0.02 -3.03 -0.13; Nb 2.62 -1.53 -0.13; Nb 0.88 -1.53 -2.58; Nb -1.75 -0.05 -2.66; Nb 0.92 1.49 -2.66"}, "the highest saddle, in r²SCAN": {"on a hop in which": "an atom of Nb moves 2.98 Å", "that atom's nearest atoms' distances, Å": {"N": [2.08, 2.55, 2.65], "Nb": [2.58]}, "guest's nearest atoms' distances, Å": {"N": [2.13, 2.27, 2.43], "Nb": [2.74, 2.75, 2.77]}, "guest's Bader charge, e": -0.41, "guest's Bader volume, Å³": 16.3, "guest's moment, μB": 0.0, "relaxation volume, Å³": -2.9, "atoms around the guest (x y z from it, Å)": "N -0.79 1.27 1.52; N 2.01 -0.43 -0.96; N -0.78 -2.02 -1.12; Nb 1.81 -1.42 1.48; Nb 0.15 2.74 0.23; Nb -2.48 1.20 0.22; Nb 1.09 1.17 -2.32; Nb -1.58 -0.42 -2.33; Nb 2.80 1.09 0.19; Nb 1.10 -1.86 -2.17; Nb -2.41 -1.88 0.21; Nb 1.02 1.16 2.67; Nb -1.54 -0.39 2.66; Nb 0.16 -3.45 0.21; N 1.92 2.69 -1.03"}, "path": {"about": "Energies here are r²SCAN's with the quicker settings, over form A, which is the lowest with the final ones. These hops can be repeated without end, and each round advances the guest by 2.65 Å along [1 1 0] on average.", "forms": {"A": {"energy, eV": 0.0, "form": "The guest is on a site of Nb, 0.15 Å from its centre. Empty site: Nb (2.9 Å from the guest)."}, "B": {"energy, eV": 0.23, "form": "The guest is on a site of Nb, 0.31 Å from its centre. Empty site: Nb (2.9 Å from the guest)."}, "C": {"energy, eV": 0.16, "form": "The guest is on a site of Nb, 0.44 Å from its centre. Empty site: Nb (2.7 Å from the guest)."}, "D": {"energy, eV": 0.24, "form": "The guest is on a site of Nb, 0.32 Å from its centre. Empty site: Nb (3.2 Å from the guest)."}, "E": {"energy, eV": 0.27, "form": "The guest is on a site of Nb, 0.51 Å from its centre. Empty site: Nb (2.6 Å from the guest)."}}, "hops": [{"from": "A", "to": "B", "in which": "an atom of Nb moves 2.98 Å", "top, eV": 3.09}, {"from": "B", "to": "C", "in which": "the guest moves 2.49 Å", "top, eV": 0.9}, {"from": "C", "to": "D", "in which": "an atom of Nb moves 2.99 Å", "top, eV": 2.87}, {"from": "D", "to": "E", "in which": "an atom of Nb moves 2.89 Å", "top, eV": 2.66}, {"from": "E", "to": "E", "in which": "the guest moves 2.15 Å", "top, eV": 0.52}, {"from": "E", "to": "D", "in which": "an atom of Nb moves 2.89 Å", "top, eV": 2.66}, {"from": "D", "to": "C", "in which": "an atom of Nb moves 2.99 Å", "top, eV": 2.87}, {"from": "C", "to": "B", "in which": "the guest moves 2.49 Å", "top, eV": 0.9}, {"from": "B", "to": "A", "in which": "an atom of Nb moves 2.98 Å", "top, eV": 3.09}, {"from": "A", "to": "A", "in which": "the guest moves 2.82 Å", "top, eV": 0.85}]}, "run_times": ["r²SCAN relaxation of the perfect supercell, in our DFT code (108 atoms): 61 s on 16 vCPUs (AMD EPYC).", "r²SCAN single points at the full cutoff, on the fine mesh with a search for lower electronic states, and on the coarse mesh, in our DFT code, 2 runs (107 to 108 atoms): 606 to 679 s each on 16 vCPUs (AMD EPYC).", "single points in PBEsol, RPBE, optB86b-vdW, in our DFT code, 2 runs (107 to 108 atoms): 134 to 146 s each on 8 vCPUs (AMD EPYC).", "relaxations of a reference crystal or molecule in each functional, in our DFT code, 8 runs (1 to 9 atoms): 7 to 87 s each on 8 vCPUs (AMD EPYC, Intel Xeon).", "a search for forms and paths with the learned potential PET-OMat-S 1.0, which only proposes structures (107 atoms): 938 s on 8 vCPUs (AMD EPYC).", "a stretch of the search for the lowest path, which is many r²SCAN relaxations and elastic bands, in our DFT code (107 atoms): 248 s on one H100.", "r²SCAN single points at the full cutoff, on the fine mesh with a search for lower electronic states, and on the coarse mesh, in our DFT code, 8 runs (107 to 108 atoms): 34 to 58 s each on one H100.", "single points in PBEsol, RPBE, optB86b-vdW, in our DFT code, 2 runs (107 to 108 atoms): 12 to 42 s each on one H100.", "a search for single sites' forms with the learned potential PET-OMat-S 1.0, which only proposes structures, 2 runs (107 to 108 atoms): 65 to 229 s each on 4 vCPUs (AMD EPYC, Intel Xeon).", "r²SCAN relaxations of one site, in our DFT code, 2 runs (107 to 108 atoms): 108 to 442 s each on 8 vCPUs (AMD EPYC, AMD EPYC 9755)."]}